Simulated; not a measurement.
{"series": "Sharp joins with Zr-terminated ZrSi(010)", "what_changes": "the other conductor, and with it the match of the lattices", "about": "These values are gathered from the members' own records, and the series may have further members that aren't given here. A pair of members is compared in the methods that have both. The methods disagree on it if two put it in opposite orders, each by more than any stated margin, and it's otherwise too close to tell if one is within that margin. Signs are counted likewise. A percentage is null where the mean size is within the margin. Agreement between methods doesn't show that they're right.", "quantities": [{"quantity": "the specific resistance at 300 K, in fΩ m²", "methods_and_checks": ["Landauer transmission at zero bias between perfect leads, by plane-wave DFT, with every method on one structure. The value is 1/G − (1/G₁ + 1/G₂)/2, where G₁ and G₂ are the ballistic conductances of the two leads alone. This method missed its lab check. On sharp joins of 27 pairs of elemental metals, the main method differed from the resistances measured in cold, mostly sputtered multilayers by a factor of 1.8 on average, with 16 too high, and several off by over threefold. A magnet counted by a quarter of the sum of its two spins' resistances. Without the 4 pairs that mix most in those samples the mean factor was 1.6. Where two pairs' measurements differ by over 75%, it ordered them rightly 83% of the time. Through a layer of h-BN it was many orders of magnitude under the one measurement, whose transferred sheet may not have been in clean contact. We found no usable measurement for a conducting liner, a residue or a compound's join."], "members": [{"member": "Cu(111)", "note": "15:6 cells of Cu:ZrSi, with their closest rows 0° apart and strains of up to 1.5%.", "r²SCAN": 3.98, "PBEsol": 3.89, "LAK": 3.99}, {"member": "Mo(110)", "note": "12:6 cells of Mo:ZrSi, with their closest rows 0° apart and strains of up to 1.7%.", "r²SCAN": 4.11, "PBEsol": 3.84, "LAK": 4.15}, {"member": "Ru(0001)", "note": "15:7 cells of Ru:ZrSi, with their closest rows 5° apart and strains of up to 2.1%. Other forms, in r²SCAN: 3.32 (0.01 J/m² higher).", "r²SCAN": 3.38, "PBEsol": 3.29, "LAK": 3.41}], "agreement": {"margin": 0.02, "all methods": {"on_each_member's_sign": {"agree": 3, "disagree": 0}, "on_each_pair's_order": {"agree": 2, "disagree": 1}}, "PBEsol against r²SCAN": {"on_each_member's_sign": {"agree": 3, "disagree": 0}, "on_each_pair's_order": {"agree": 2, "disagree": 1}, "mean_difference": -0.15, "mean_absolute_difference_as_percent_of_the_mean_size": 3.9, "mean_absolute_difference_in_changes_between_members_as_percent_of_their_mean_size": 24.7}, "LAK against r²SCAN": {"on_each_member's_sign": {"agree": 3, "disagree": 0}, "on_each_pair's_order": {"agree": 3, "disagree": 0}, "mean_difference": 0.0267, "mean_absolute_difference_as_percent_of_the_mean_size": 0.7, "mean_absolute_difference_in_changes_between_members_as_percent_of_their_mean_size": 4.1}}}, {"quantity": "the work of adhesion (the least, where several interfaces were parted), in J/m²", "methods_and_checks": ["Plane-wave DFT, at 0 K, with the other methods as single points. Works of adhesion missed our lab check, on 12 similar pairs, nearly all with Cu. Clean cells at 0 K differed from the measurements, most of which were made hot, by 99% of their size on average (10 too high)."], "members": [{"member": "Cu(111)", "note": "15:6 cells of Cu:ZrSi, with their closest rows 0° apart and strains of up to 1.5%.", "r²SCAN": 2.49, "PBEsol": 2.73, "RPBE": 1.94}, {"member": "Mo(110)", "note": "12:6 cells of Mo:ZrSi, with their closest rows 0° apart and strains of up to 1.7%.", "r²SCAN": 3.28, "PBEsol": 3.55, "RPBE": 2.83}, {"member": "Ru(0001)", "note": "15:7 cells of Ru:ZrSi, with their closest rows 5° apart and strains of up to 2.1%.", "r²SCAN": 3.54, "PBEsol": 3.82, "RPBE": 3.0}], "agreement": {"margin": 0.05, "all methods": {"on_each_member's_sign": {"agree": 3, "disagree": 0}, "on_each_pair's_order": {"agree": 3, "disagree": 0}}, "PBEsol against r²SCAN": {"on_each_member's_sign": {"agree": 3, "disagree": 0}, "on_each_pair's_order": {"agree": 3, "disagree": 0}, "mean_difference": 0.263, "mean_absolute_difference_as_percent_of_the_mean_size": 8.5, "mean_absolute_difference_in_changes_between_members_as_percent_of_their_mean_size": 3.8}, "RPBE against r²SCAN": {"on_each_member's_sign": {"agree": 3, "disagree": 0}, "on_each_pair's_order": {"agree": 3, "disagree": 0}, "mean_difference": -0.513, "mean_absolute_difference_as_percent_of_the_mean_size": 16.5, "mean_absolute_difference_in_changes_between_members_as_percent_of_their_mean_size": 9.5}}}]}